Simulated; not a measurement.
{"formula": "C8H5ClN2O6", "space_group": "P-1", "property": "Bader charges", "method": {"name": "r²SCAN+rVV10, with Bader's analysis of the density", "program": "our DFT code", "known_error": "In our tests on over 100 crystals, our DFT code's and VASP's mean charges of an element differed by 0.01 e in the median, and by about 0.3 e at most, in perchlorates, where our DFT code's match a calculation with all the electrons."}, "notes": ["Sites are numbered by element in the order of the structure's list, and are given only where an element's atoms differ by 0.05 e or more.", "A Bader charge is not an oxidation state: in a salt it's usually smaller, and in an alloy it also counts how the atoms share the space.", "Our own script averages the atoms' charges, and gives any maximum of the density on a bond between two like atoms of a non-metal or metalloid to those atoms.", "The remaining notes are on the crystal's structure and ground state.", "In a crystal of molecules, the gap in r²SCAN+rVV10 was typically 35 to 45% narrower than by G₀W₀ in our tests."], "structure": {"cell": {"a": 4.744, "b": 9.321, "c": 11.228, "alpha": 73.33, "beta": 87.3, "gamma": 87.13}, "sites": [["C", "2i", -0.0023, 0.3063, 0.3784], ["C", "2i", 0.0592, 0.456, 0.3186], ["C", "2i", 0.0795, 0.476, 0.7911], ["C", "2i", 0.1911, 0.7692, 0.6702], ["C", "2i", 0.2707, 0.5476, 0.8404], ["C", "2i", 0.2748, 0.0002, 0.169], ["C", "2i", 0.3253, 0.6965, 0.7796], ["C", "2i", 0.4643, 0.2283, 0.1671], ["H", "2i", 0.0587, 0.0337, 0.1889], ["H", "2i", 0.2303, 0.8849, 0.6216], ["H", "2i", 0.3192, 0.8832, 0.2168], ["H", "2i", 0.3113, 0.0232, 0.0689], ["H", "2i", 0.3735, 0.4875, 0.9253], ["O", "2i", 0.0116, 0.881, 0.4372], ["O", "2i", 0.1929, 0.2235, 0.8406], ["O", "2i", 0.1897, 0.7038, 0.0755], ["O", "2i", 0.3038, 0.296, 0.0873], ["O", "2i", 0.3554, 0.2563, 0.5197], ["O", "2i", 0.4711, 0.081, 0.218], ["N", "2i", 0.023, 0.3184, 0.8576], ["N", "2i", 0.1237, 0.2216, 0.4959], ["Cl", "2i", 0.2749, 0.5613, 0.3746]], "relaxed_in": "r²SCAN+rVV10", "starting_structure": "a measured one from the Crystallography Open Database"}, "values": {"mean_charges_e": {"C": 0.36, "H": 0.11, "O": -0.7, "N": 0.42, "Cl": -0.13}, "charges_of_unlike_sites_e": {"C1": 0.27, "C2": 0.15, "C3": 0.26, "C4": 0.04, "C5": 0.06, "C6": 0.41, "C7": 0.03, "C8": 1.68, "H1": 0.07, "H2": 0.17, "H3": 0.08, "H4": 0.07, "H5": 0.18, "O1": -0.46, "O2": -0.44, "O3": -0.45, "O4": -1.22, "O5": -0.47, "O6": -1.15}, "mean_basin_volumes_Å3": {"C": 8.7, "H": 5.8, "O": 16.1, "N": 6.7, "Cl": 25.8}}, "ground_state": {"method": "r²SCAN+rVV10", "program": "our DFT code", "energy_above_hull_meV_per_atom": 556, "magnetic_order": "none"}, "run_times": {"this_property": ["Our DFT code, r²SCAN+rVV10 single point with Bader charges (44 atoms, 84 k-points): 27 s on 16 vCPUs (AMD EPYC)."]}}